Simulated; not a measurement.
{"series": "H on the dangling bonds in a stack of nitrided SiO₂ on the polar faces of 4H-SiC", "what_changes": "the site", "about": "These values are gathered from the members' own records, and the series may have further members that aren't given here. A pair of members is compared in the methods that have both. The methods disagree on it if two put it in opposite orders, each by more than any stated margin, and it's otherwise too close to tell if one is within that margin. Signs are counted likewise. A percentage is null where the mean size is within the margin. Agreement between methods doesn't show that they're right.", "quantities": [{"quantity": "the binding energy against the free atoms or radicals, in eV, with the Fermi level at mid-gap in 4H-SiC", "methods_and_checks": ["Plane-wave PAW DFT, with waves that fade out about a cutoff of 510 eV and end at 561, the one k-point (¼, ¼, ¼) and 0.01 eV of Gaussian smearing. The meta-GGA r²SCAN and the screened hybrid HSE06 each relaxed all the atoms, at a fixed lattice. The learned potential PET-MAD proposed the forms. Each defect is in its lowest held charge, and a group such as OH is whole unless a note says otherwise. A layer's band edges are calculated apart, in the same functional on a k-mesh, and lined up by the potential at its inner atoms. They are the bulk material's, and lack a thin layer's confinement, though a monolayer's are those of the lone sheet. A crystal's have r²SCAN's shift from spin–orbit coupling, which nothing else has, and a glass's lie in the tails of its bands. Against 10 measured activation energies of H₂'s reaction with dangling bonds and of the H's loss, with zero-point terms, HSE06 was 0.35 eV off on average (16% of their size). That missed our marks, but beat predicting no change between like cases. The others' mean misses were: HISS 0.36 eV (17%), r²SCAN 0.39 eV (18%). At the Si and Ge of a channel, its barriers counted from H₂ in the gas were on average 0.33 eV too low (21%), and its energies to free an H atom 0.48 eV too high (18%). Some of the measured barriers count from H₂ dissolved in the oxide, which could move that first error by 0.1 eV (6%) either way. Those are all in Si, SiGe, SiC or SiO₂, and no other material's, passivant's or step's energy was checked. r²SCAN's anharmonic X–H stretches were on average 2.6% from 12 measured ones, some of them on free surfaces. That failed our check, as it did no better between like cases than predicting no change. Against 10 measured levels of dangling bonds at Si and SiC under SiO₂, HSE06 was 0.58 eV off on average (28% of the gap). That failed our check, as it did no better between like cases than predicting no change. On Si its +1/0 levels were on average 0.31 eV too low (28%), and its 0/−1 levels 0.13 eV too high (12%). On SiC those of a C adatom over a second-layer C, which may not be the measured centre, were 2.01 eV too high (62%). On the hollow site, which was tried afterwards, its +1/0 level was 0.43 eV too low (13%), and its 0/−1 level 0.92 eV too high (28%). Against 46 measured levels of main-group defects in bulk crystals, placed in the middle of such stacks' channels, HSE06 gave a value for 43, and was 0.13 eV off on average (7% of the gap). That missed our marks, but beat predicting no change between like cases. Against 24 measured levels of transition metals placed likewise, HSE06 was 0.18 eV off on average (13% of the gap). That passed our check. Against 9 measured levels in insulators, which are less surely assigned, HSE06 gave a value for 7, and was 0.54 eV off on average (8% of the insulator's calculated gap), mostly too low. That missed our marks, but beat predicting no change between like cases. Against 36 measured valence offsets at insulators, HSE06 was 0.73 eV off on average (36% of their size), mostly too low. That missed our marks, but beat predicting no change between like cases. HSE06's isotropic hyperfine couplings were a median of 22% from 9 measured ones. That missed our marks, but beat predicting no change between like cases."], "members": [{"member": "a dangling bond on C, backed by three Si (a C adatom over a second-layer C), at H182, 0.4 Å into the amorphous SiO₂ from interface 1, the Si face, (0001), of 4H-SiC under nitrided SiO₂", "note": "At mid-gap HSE06 has the charge +1 when bare, and 0 with the passivant. With the passivant: In HSE06's charge +1 every held start rebonded, so that the defect left the site at which it was made, or spread into the glass. A level to a charge that stayed includes that rearrangement, which needn't be undone when the carrier returns. With the passivant: In r²SCAN charge +2 lies 0.82 eV lower, by its relaxation alone, once the defect has moved to a site nearby, which isn't counted here. With the passivant: In charge +1 the atoms ended in different forms in HSE06 and r²SCAN, so part of their difference is one of structure.", "HSE06": 3.67, "HISS": 3.61, "r²SCAN": 3.81}, {"member": "a dangling bond on C, backed by three Si, at H184, 1.0 Å into the 4H-SiC from interface 2, the C face, (000-1), of 4H-SiC under nitrided SiO₂", "HSE06": 4.32, "HISS": 4.34, "r²SCAN": 4.28}, {"member": "a dangling bond on Si, backed by three C, at H183, 0.7 Å into the 4H-SiC from interface 1, the Si face, (0001), of 4H-SiC under nitrided SiO₂", "HSE06": 3.85, "HISS": 3.93, "r²SCAN": 3.89}], "agreement": {"margin": 0.05, "all methods": {"on_each_member's_sign": {"agree": 3, "disagree": 0}, "on_each_pair's_order": {"agree": 3, "disagree": 0}}, "HISS against HSE06": {"on_each_member's_sign": {"agree": 3, "disagree": 0}, "on_each_pair's_order": {"agree": 3, "disagree": 0}, "mean_difference": 0.0133, "mean_absolute_difference_as_percent_of_the_mean_size": 1.4, "mean_absolute_difference_in_changes_between_members_as_percent_of_their_mean_size": 21.5}, "r²SCAN against HSE06": {"on_each_member's_sign": {"agree": 3, "disagree": 0}, "on_each_pair's_order": {"agree": 3, "disagree": 0}, "mean_difference": 0.0467, "mean_absolute_difference_as_percent_of_the_mean_size": 1.9, "mean_absolute_difference_in_changes_between_members_as_percent_of_their_mean_size": 27.7}}}, {"quantity": "the energy that passivation takes up, in eV, with atoms exchanged with their elements and the Fermi level at mid-gap in 4H-SiC", "methods_and_checks": ["Plane-wave PAW DFT, with waves that fade out about a cutoff of 510 eV and end at 561, the one k-point (¼, ¼, ¼) and 0.01 eV of Gaussian smearing. The meta-GGA r²SCAN and the screened hybrid HSE06 each relaxed all the atoms, at a fixed lattice. The learned potential PET-MAD proposed the forms. Each defect is in its lowest held charge, and a group such as OH is whole unless a note says otherwise. A layer's band edges are calculated apart, in the same functional on a k-mesh, and lined up by the potential at its inner atoms. They are the bulk material's, and lack a thin layer's confinement, though a monolayer's are those of the lone sheet. A crystal's have r²SCAN's shift from spin–orbit coupling, which nothing else has, and a glass's lie in the tails of its bands. Against 10 measured activation energies of H₂'s reaction with dangling bonds and of the H's loss, with zero-point terms, HSE06 was 0.35 eV off on average (16% of their size). That missed our marks, but beat predicting no change between like cases. The others' mean misses were: HISS 0.36 eV (17%), r²SCAN 0.39 eV (18%). At the Si and Ge of a channel, its barriers counted from H₂ in the gas were on average 0.33 eV too low (21%), and its energies to free an H atom 0.48 eV too high (18%). Some of the measured barriers count from H₂ dissolved in the oxide, which could move that first error by 0.1 eV (6%) either way. Those are all in Si, SiGe, SiC or SiO₂, and no other material's, passivant's or step's energy was checked. r²SCAN's anharmonic X–H stretches were on average 2.6% from 12 measured ones, some of them on free surfaces. That failed our check, as it did no better between like cases than predicting no change. Against 10 measured levels of dangling bonds at Si and SiC under SiO₂, HSE06 was 0.58 eV off on average (28% of the gap). That failed our check, as it did no better between like cases than predicting no change. On Si its +1/0 levels were on average 0.31 eV too low (28%), and its 0/−1 levels 0.13 eV too high (12%). On SiC those of a C adatom over a second-layer C, which may not be the measured centre, were 2.01 eV too high (62%). On the hollow site, which was tried afterwards, its +1/0 level was 0.43 eV too low (13%), and its 0/−1 level 0.92 eV too high (28%). Against 46 measured levels of main-group defects in bulk crystals, placed in the middle of such stacks' channels, HSE06 gave a value for 43, and was 0.13 eV off on average (7% of the gap). That missed our marks, but beat predicting no change between like cases. Against 24 measured levels of transition metals placed likewise, HSE06 was 0.18 eV off on average (13% of the gap). That passed our check. Against 9 measured levels in insulators, which are less surely assigned, HSE06 gave a value for 7, and was 0.54 eV off on average (8% of the insulator's calculated gap), mostly too low. That missed our marks, but beat predicting no change between like cases. Against 36 measured valence offsets at insulators, HSE06 was 0.73 eV off on average (36% of their size), mostly too low. That missed our marks, but beat predicting no change between like cases. HSE06's isotropic hyperfine couplings were a median of 22% from 9 measured ones. That missed our marks, but beat predicting no change between like cases."], "members": [{"member": "a dangling bond on C, backed by three Si (a C adatom over a second-layer C), at H182, 0.4 Å into the amorphous SiO₂ from interface 1, the Si face, (0001), of 4H-SiC under nitrided SiO₂", "note": "At mid-gap HSE06 has the charge +1 when bare, and 0 with the passivant. With the passivant: In HSE06's charge +1 every held start rebonded, so that the defect left the site at which it was made, or spread into the glass. A level to a charge that stayed includes that rearrangement, which needn't be undone when the carrier returns. With the passivant: In r²SCAN charge +2 lies 0.82 eV lower, by its relaxation alone, once the defect has moved to a site nearby, which isn't counted here. With the passivant: In charge +1 the atoms ended in different forms in HSE06 and r²SCAN, so part of their difference is one of structure.", "HSE06": -1.4, "HISS": -1.34, "r²SCAN": -1.47}, {"member": "a dangling bond on C, backed by three Si, at H184, 1.0 Å into the 4H-SiC from interface 2, the C face, (000-1), of 4H-SiC under nitrided SiO₂", "HSE06": -2.05, "HISS": -2.08, "r²SCAN": -1.94}, {"member": "a dangling bond on Si, backed by three C, at H183, 0.7 Å into the 4H-SiC from interface 1, the Si face, (0001), of 4H-SiC under nitrided SiO₂", "HSE06": -1.59, "HISS": -1.67, "r²SCAN": -1.55}], "agreement": {"margin": 0.05, "all methods": {"on_each_member's_sign": {"agree": 3, "disagree": 0}, "on_each_pair's_order": {"agree": 3, "disagree": 0}}, "HISS against HSE06": {"on_each_member's_sign": {"agree": 3, "disagree": 0}, "on_each_pair's_order": {"agree": 3, "disagree": 0}, "mean_difference": -0.0167, "mean_absolute_difference_as_percent_of_the_mean_size": 3.4, "mean_absolute_difference_in_changes_between_members_as_percent_of_their_mean_size": 21.5}, "r²SCAN against HSE06": {"on_each_member's_sign": {"agree": 3, "disagree": 0}, "on_each_pair's_order": {"agree": 3, "disagree": 0}, "mean_difference": 0.0267, "mean_absolute_difference_as_percent_of_the_mean_size": 4.4, "mean_absolute_difference_in_changes_between_members_as_percent_of_their_mean_size": 27.7}}}]}